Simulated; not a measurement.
{"step": "HfCpCl* → HfCl* + (Cp)*", "abbreviations": {"Cp": "cyclopentadienyl, C5H5"}, "face": "HfSi(210)", "about": "Part of a network of reactions for the thermal atomic layer deposition of HfSi on itself. The slab was cut from the crystal at rev-vdW-DF2's lattice (a = 6.878, b = 3.778, c = 5.234 Å), and is 6.0 Å thick, with its lowest 42% of atoms held and Si outermost. In rev-vdW-DF2 it had the lowest surface energy of 39 endings of 9 low-index faces that aren't polar, each in its smallest cell, at chemical potentials midway between those of the film's equilibria with its two neighbouring solids. In rev-vdW-DF2's tests of this slab with Cl, CO and an adatom, a finer k-mesh than the energies' moved an energy of adsorption by up to 0.004 eV (0.2%), a wider cell (where the site was the same) by 0.009 eV (0.5%), and more held layers by 0.07 eV (4.1%), where the percentages are of those energies' mean size.", "method": "Plane-wave PAW DFT in our DFT code. rev-vdW-DF2 made the structures and vibrations, from starts that learned potentials proposed, and r²SCAN+rVV10, optB88-vdW and RPBE are single points on those structures. optB88-vdW is close kin to rev-vdW-DF2, so their agreement shows little, and RPBE has no dispersion, so it binds large fragments too weakly. A star marks what is adsorbed. Each fragment is alone in its cell on a clean face, where a film that grows is crowded and rough. Energies are electronic, with no zero-point energy unless they say so. The slab is Hf24Si24, with its lowest 20 atoms held, in a cell of 1.07 nm² by 25 Å, with a dipole correction. Its k-mesh is 2×2 shifted for structures and 3×3 for energies, which are extrapolated from a Gaussian smearing of 0.2 eV. Each energy had a search for lower electronic states. rev-vdW-DF2's also tested for a magnet, and the other methods have spin only where it found one. Wavenumbers are with the slab held still, so by the reduced mass the stretch of a bond to one of its atoms is too low, by up to about half where that atom is much the lighter. Reactants and products are each at their lowest found, and apart, from runs that aren't among those timed here. Atoms count as bonded within 1.22 times the sum of their covalent radii plus 0.1 Å, and hollows of different stacking aren't told apart.", "search": "The learned potential PET-MAD began 64 scans, and refined the lowest, which it also tried at 24 other places. Another learned potential climbed from 32 copies of the lowest tops. DFT tried 3 of the lowest paths, and a lower one may exist. Moves between sites and conformers are taken to be faster than the step. One calculator jumped between all these structures, which is the likely cause of any warning on its trajectory's energy.", "known_errors": ["Against 15 barriers of small molecules on Ru, Rh, Ir and NiAl, derived from measurements (three are those of functionals that match molecular beams, one of them RPBE), the mean absolute error was 0.41 eV (46% of the mean size) in rev-vdW-DF2, 0.50 (55%) in r²SCAN+rVV10, 0.35 (39%) in optB88-vdW and 0.16 (18%) in RPBE. On average rev-vdW-DF2 put the 7 from the gas 0.56 eV (77%) too low, the 5 splittings on the surface 0.29 eV (31%) too low and the 3 recombinations 0.28 eV (22%) too high. In rev-vdW-DF2, 29 differences between them of over 0.2 eV (0.87 on average) were 58% off, and 86% had the right sign. So rev-vdW-DF2 missed our pass mark (0.2 eV and 25%, with differences under 50% off and 85% right in sign). RPBE met it. Trends between faces are barely tested. No measured case had a halogen, a precursor or a large ligand, or was on Mo or a silicide.", "In all 26 whole reactions that were checked against tabulated enthalpies (of metal halides, carbonyls and RuO₄), all four methods put the way from the gaseous precursor to the film too far uphill, by a mean 1.6 to 1.9 eV a molecule (47% to 57% of the mean size). Their spread doesn't show this error, and how it's shared among the steps is unknown.", "A random 162 steps were searched again on PET-MAD alone, about three times as hard and from another seed. In rev-vdW-DF2 its top was over 0.1 eV lower (about 14% of a typical barrier) in 24, and that much higher in 11. Only 10 of the lower ones were converged saddles that lead to the products, and those were at most 0.5 eV lower.", "As a test of the program alone, VASP made r²SCAN+rVV10 single points on the same structures for 1099 steps of smaller fragments without spin. Its barriers differed from our DFT code's by a mean 0.004 eV (0.6% of their mean size), and by at most 0.03."], "outcome": "The top is a saddle that was converged on DFT's forces, with a negative curvature along its mode. DFT relaxations from its two sides gave the structures before and after it. Those could stop at 0.05 eV/Å, so either may be a shelf and no true minimum.", "top_above_the_reactants_eV": {"rev-vdW-DF2": 2.08, "r²SCAN+rVV10": 2.33, "optB88-vdW": 1.98, "RPBE": 1.92, "range": "0.41 eV, 20% of their mean size (0.35 eV without RPBE)"}, "reaction_energy_eV": {"rev-vdW-DF2": 1.46, "r²SCAN+rVV10": 1.76, "optB88-vdW": 1.43, "RPBE": 1.54, "range": "0.33 eV, 21% of their mean size (0.33 eV without RPBE)", "signs": "agree"}, "rates": {"about": "By transition-state theory, at kT/h over the highest in free energy of the top and the two sides, with no tunnelling, diffusion or count of equivalent paths. Where two fragments meet, a constant is per site, and is to be multiplied by both coverages. The adsorbate's atoms vibrate harmonically on a rigid slab, with imaginary modes and those under 50 cm⁻¹ raised to that, which understates the entropy of what is loosely bound.", "°C": [200, 300, 400], "forward": {"rev-vdW-DF2_zero_point_change_to_the_top_eV": -0.05, "rev-vdW-DF2_prefactor_over_the_top_at_300_°C_per_s": "4.7e+13", "log10_rate_constant_per_s": {"rev-vdW-DF2": [-8.0, -4.2, -1.5], "r²SCAN+rVV10": [-10.7, -6.4, -3.4], "optB88-vdW": [-7.0, -3.4, -0.8], "RPBE": [-6.3, -2.8, -0.3], "range": [4.4, 3.6, 3.1], "range_without_RPBE": [3.7, 3.0, 2.6]}}, "backward": {"rev-vdW-DF2_zero_point_change_to_the_top_eV": -0.06, "rev-vdW-DF2_prefactor_over_the_top_at_300_°C_per_s": "2.6e+13", "log10_rate_constant_per_s": {"rev-vdW-DF2": [7.5, 8.6, 9.3], "r²SCAN+rVV10": [8.0, 9.0, 9.7], "optB88-vdW": [8.1, 9.0, 9.7], "RPBE": [10.0, 10.7, 11.1], "range": [2.5, 2.1, 1.8], "range_without_RPBE": [0.6, 0.4, 0.4]}}}, "in_rev-vdW-DF2": {"apart": {"HfCpCl*": "Hf to 4 Hf and 2 Si; C to 1 Hf; Cl to 1 Hf", "HfCl*": "Hf to 4 Hf and 2 Si; Cl to 1 Hf", "(Cp)*": "C to 1 Hf (×5)"}, "along_the_path": {"before": {"eV_against_the_top_on_the_structures_mesh": -0.38, "parting_Hf1–C10_Å": 2.45, "bonded": "Hf to 4 Hf and 2 Si; C to 1 Hf (×2)"}, "top": {"eV_against_the_top_on_the_structures_mesh": 0.0, "parting_Hf1–C10_Å": 3.25, "bonded": "Hf to 4 Hf and 2 Si; C to 1 Hf (×2)"}, "after": {"eV_against_the_top_on_the_structures_mesh": -0.66, "parting_Hf1–C10_Å": 4.02, "bonded": "Hf to 4 Hf and 2 Si; C to 1 Hf (×5)"}}, "at_the_top": {"bonds_to_the_slab_Å": {"Hf1–Si(s)": [2.56, 2.78], "Hf1–Hf(s)": [3.16, 3.19, 3.33, 3.68], "C4–Hf(s)": [2.51], "C6–Hf(s)": [2.52]}, "own_bonds_Å": {"C2–C4": 1.43, "C4–C6": 1.43, "C6–C8": 1.42, "C2–C10": 1.41, "C8–C10": 1.41, "Hf1–Cl12": 2.35}, "bader_charge_e": -0.06, "bader_charges_e": {"Hf1": 1.1, "C2": -0.07, "C4": -0.22, "C6": -0.21, "C8": -0.08, "C10": -0.1, "Cl12": -0.66}, "work_function_eV": {"clean": 4.4, "with_it": 4.78}, "d_band_centre_of_the_bonded_atoms_when_clean_eV": 1.41, "largest_move_of_a_slab_atom_Å": 0.42, "wavenumbers_cm-1": "71i 32 44 54 65 71 88 122 129 150 270 343 575 587 723 726 751 807 812 825 870 988 993 1030 1044 1110 1231 1327 1332 1398 1416 3033 3109 3114 3124 3131", "structure_Å": "Hf1 0.00 0.00 1.43; C2 -2.21 -3.03 2.78; H3 -1.29 -3.58 3.00; C4 -3.44 -3.63 2.40; H5 -3.67 -4.69 2.46; C6 -4.39 -2.57 2.22; H7 -5.47 -2.69 2.14; C8 -3.72 -1.35 2.49; H9 -4.18 -0.36 2.47; C10 -2.40 -1.64 2.88; H11 -1.68 -0.92 3.29; Cl12 0.84 0.51 3.57; Si(s) -0.25 -0.01 -1.12; Hf(s) -2.90 0.03 -0.83; Hf(s) 2.15 1.19 -0.82; Hf(s) 1.59 -2.01 -0.42; Hf(s) -0.80 2.50 -0.39; Si(s) -1.09 -2.08 -0.06; Hf(s) -3.57 -3.20 -0.07"}}, "run_times": ["a search for a fragment's poses with the learned potential PET-MAD (60 atoms): 473 s on 16 vCPUs (Intel Xeon).", "a search for a step's saddles with the learned potential PET-MAD (60 atoms): 2,099 s on 16 vCPUs (AMD EPYC).", "rev-vdW-DF2 search for a saddle and its ends in our DFT code, with the learned potential PET-MAD choosing the steps, 2 runs (60 atoms): 681 to 699 s each on 16 vCPUs (AMD EPYC, Intel Xeon).", "rev-vdW-DF2 relaxation of a slab in our DFT code (48 atoms): 69 s on 16 vCPUs (Intel Xeon).", "rev-vdW-DF2 single point on a slab in our DFT code, with a search for lower electronic states, 3 runs (48 to 60 atoms): 46 to 494 s each on 16 vCPUs (AMD EPYC, Intel Xeon).", "r²SCAN+rVV10 single point on a slab in our DFT code, with a search for lower electronic states, 2 runs (48 to 60 atoms): 94 to 135 s each on 16 vCPUs (AMD EPYC).", "optB88-vdW single point on a slab in our DFT code, with a search for lower electronic states, 2 runs (48 to 60 atoms): 55 to 71 s each on 16 vCPUs (Intel Xeon).", "RPBE single point on a slab in our DFT code, with a search for lower electronic states, 2 runs (48 to 60 atoms): 33 to 49 s each on 16 vCPUs (AMD EPYC, Intel Xeon).", "searches for saddles and their ends with a learned potential, and not DFT (60 atoms): 45 s on one shared H100.", "rev-vdW-DF2 force constants of an adsorbate by finite differences in our DFT code, 2 runs (60 atoms): 899 to 1,127 s each on 16 vCPUs (Intel Xeon)."]}